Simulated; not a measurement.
{"formula": "C12H20Cl2PtS2", "space_group": "P2_1/c", "property": "electric field gradients and quadrupole couplings", "method": {"name": "r²SCAN+rVV10", "program": "dft", "known_error": "In our tests on 74 crystals, 83 quadrupole couplings of various elements lay typically 10% from the measured ones, and within 25% four times in five, though small ones can be far off."}, "notes": ["The gradients are for atoms at rest. Vzz is the tensor's principal value of largest size. A coupling is the size of eQVzz/h, for the isotope's tabulated quadrupole moment Q (Stone, IAEA, INDC(NDS)-0833, 2021). A site's number counts its element's sites in the structure's order.", "Spin–orbit coupling is left out, which can move the gradients at and beside Pt. In our tests it moved some heavy elements' by next to nothing, and Bi's in Bi₂Se₃ by over half.", "Our tests had no ²H. Where water or a CH₃, NH₃ or NH₄ group turns, a measured coupling is an average, and can be far smaller.", "The remaining notes are on the crystal's structure and ground state.", "In a crystal of molecules, the gap in r²SCAN+rVV10 was typically 35 to 45% narrower than by G₀W₀ in our tests.", "With spin–orbit coupling a gap in r²SCAN+rVV10 is usually too narrow, so it needn't be nearer the real one than the gap without."], "caution": "Some of these results are doubtful; see the notes after them.", "structure": {"cell": {"a": 7.715, "b": 11.926, "c": 10.467, "beta": 131.2}, "sites": [["Pt", "2a", 0, 0, 0], ["C", "4e", 0.2669, 0.2404, 0.2536], ["C", "4e", 0.2792, 0.6704, 0.1201], ["C", "4e", 0.3274, 0.2427, 0.1388], ["C", "4e", 0.3413, 0.6658, 0.0056], ["C", "4e", 0.4001, 0.1416, 0.3744], ["C", "4e", 0.4967, 0.1467, 0.199], ["H", "4e", 0.0828, 0.229, 0.1792], ["H", "4e", 0.1467, 0.609, 0.0798], ["H", "4e", 0.1741, 0.2318, 0.0052], ["H", "4e", 0.2154, 0.7532, 0.1173], ["H", "4e", 0.2408, 0.6012, 0.9084], ["H", "4e", 0.3062, 0.7457, 0.9413], ["H", "4e", 0.3181, 0.1822, 0.8267], ["H", "4e", 0.3357, 0.1105, 0.4339], ["H", "4e", 0.4098, 0.1784, 0.6524], ["H", "4e", 0.4822, 0.6192, 0.3891], ["S", "4e", 0.3755, 0.0321, 0.2383], ["Cl", "4e", 0.1274, 0.5252, 0.3538]], "relaxed_in": "r²SCAN+rVV10", "starting_structure": "a measured one from the Crystallography Open Database"}, "values": {"sites": {"Pt": {"Vzz_1e21_V_per_m2": null}, "C1": {"Vzz_1e21_V_per_m2": -1.15, "asymmetry": 0.91}, "C2": {"Vzz_1e21_V_per_m2": -0.94, "asymmetry": 0.85}, "C3": {"Vzz_1e21_V_per_m2": -0.97, "asymmetry": 0.95}, "C4": {"Vzz_1e21_V_per_m2": -1.16, "asymmetry": 0.8}, "C5": {"Vzz_1e21_V_per_m2": 3.3, "asymmetry": 0.16}, "C6": {"Vzz_1e21_V_per_m2": 3.42, "asymmetry": 0.23}, "H1": {"Vzz_1e21_V_per_m2": 2.78, "asymmetry": 0.02, "isotope": "2H", "quadrupole_coupling_size_MHz": 0.192, "highest_NQR_line_MHz": 0.145}, "H2": {"Vzz_1e21_V_per_m2": 2.76, "asymmetry": 0.01, "isotope": "2H", "quadrupole_coupling_size_MHz": 0.191, "highest_NQR_line_MHz": 0.144}, "H3": {"Vzz_1e21_V_per_m2": 2.75, "asymmetry": 0.02, "isotope": "2H", "quadrupole_coupling_size_MHz": 0.19, "highest_NQR_line_MHz": 0.143}, "H4": {"Vzz_1e21_V_per_m2": 2.69, "asymmetry": 0.02, "isotope": "2H", "quadrupole_coupling_size_MHz": 0.186, "highest_NQR_line_MHz": 0.14}, "H5": {"Vzz_1e21_V_per_m2": 2.71, "asymmetry": 0.02, "isotope": "2H", "quadrupole_coupling_size_MHz": 0.187, "highest_NQR_line_MHz": 0.141}, "H6": {"Vzz_1e21_V_per_m2": 2.71, "asymmetry": 0.02, "isotope": "2H", "quadrupole_coupling_size_MHz": 0.187, "highest_NQR_line_MHz": 0.141}, "H7": {"Vzz_1e21_V_per_m2": 2.72, "asymmetry": 0.02, "isotope": "2H", "quadrupole_coupling_size_MHz": 0.188, "highest_NQR_line_MHz": 0.142}, "H8": {"Vzz_1e21_V_per_m2": 2.81, "asymmetry": 0.03, "isotope": "2H", "quadrupole_coupling_size_MHz": 0.194, "highest_NQR_line_MHz": 0.147}, "H9": {"Vzz_1e21_V_per_m2": 2.74, "asymmetry": 0.0, "isotope": "2H", "quadrupole_coupling_size_MHz": 0.189, "highest_NQR_line_MHz": 0.142}, "H10": {"Vzz_1e21_V_per_m2": 2.75, "asymmetry": 0.02, "isotope": "2H", "quadrupole_coupling_size_MHz": 0.19, "highest_NQR_line_MHz": 0.144}, "S": {"Vzz_1e21_V_per_m2": -16.0, "asymmetry": 0.34, "isotope": "33S", "quadrupole_coupling_size_MHz": 26.8, "highest_NQR_line_MHz": 13.7}, "Cl": {"Vzz_1e21_V_per_m2": 22.5, "asymmetry": 0.12, "Vzz_axis": "towards a neighbouring Pt", "isotope": "35Cl", "quadrupole_coupling_size_MHz": 44.4, "highest_NQR_line_MHz": 22.3}}}, "ground_state": {"method": "r²SCAN+rVV10", "program": "dft", "energy_above_hull_meV_per_atom": 73, "magnetic_order": "none"}, "notes_on_the_results": {"notes": ["In 10²¹ V/m², Vzz comes out as −12.0 (asymmetry 0.41) at Pt. That isn't given as a value, since it's what is left of large parts that cancel, on which our codes have disagreed.", "Among the atoms of Cl, Vzz lies along 2 different directions.", "By Löwdin's projections, Cl's p orbital along the axis of Vzz holds 1.60 electrons, and the two across it 1.96 each on average. These counts move charge from anions to cations, so they compare only between sites with like neighbours, and to about 0.03 electron. In our tests such counts followed large changes of a gradient, but not always those of about 10%.", "Where the asymmetry is near 1, Vzz's sign and axis say little.", "The remaining notes are on the crystal's structure and ground state.", "Its volume ends 6% smaller than in the measured structure from which it began. The calculation leaves out thermal and zero-point expansion."]}, "run_times": {"this_property": ["r²SCAN+rVV10 single point with electric field gradients (74 atoms, 60 k-points): 20 s on 16 vCPUs (AMD EPYC).", "r²SCAN+rVV10 single point (74 atoms, 60 k-points): 27 s on 16 vCPUs (AMD EPYC).", "Together these used 13 vCPU-minutes."]}}